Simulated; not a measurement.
{"formula": "IrPdZn5", "space_group": "P4/mmm", "property": "Bader charges", "method": {"name": "r²SCAN, with Bader's analysis of the density", "program": "our DFT code", "known_error": "In our tests on over 100 crystals, our DFT code's and VASP's mean charges of an element differed by 0.01 e in the median, and by about 0.3 e at most, in perchlorates, where our DFT code's match a calculation with all the electrons."}, "notes": ["Sites are numbered by element in the order of the structure's list, and are given only where an element's atoms differ by 0.05 e or more.", "A Bader charge is not an oxidation state: in a salt it's usually smaller, and in an alloy it also counts how the atoms share the space.", "Our own script averages the atoms' charges, and gives any maximum of the density on a bond between two like atoms of a non-metal or metalloid to those atoms.", "Electrons between the atoms, as in an electride, count as an atom's unless the density has a maximum there.", "The values leave out spin–orbit coupling."], "structure": {"cell": {"a": 4.364, "c": 5.557}, "sites": [["Ir", "1a", 0, 0, 0], ["Pd", "1d", 0.5, 0.5, 0.5], ["Zn", "1b", 0, 0, 0.5], ["Zn", "4i", 0, 0.5, 0.2341]], "relaxed_in": "r²SCAN", "starting_structure": "a calculated one from the Alexandria database"}, "values": {"mean_charges_e": {"Ir": -1.15, "Pd": -0.67, "Zn": 0.36}, "charges_of_unlike_sites_e": {"Zn1": 0.3, "Zn2": 0.38}, "mean_basin_volumes_Å3": {"Ir": 21.6, "Pd": 19.6, "Zn": 12.9}}, "ground_state": {"method": "r²SCAN", "program": "our DFT code", "energy_above_hull_meV_per_atom": 98, "magnetic_order": "none"}, "run_times": {"this_property": ["Our DFT code, r²SCAN single point with Bader charges (7 atoms, 768 k-points): 25 s on 4 vCPUs (Intel Xeon)."]}}